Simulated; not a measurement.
{"material": "amorphous SiO₂/largely crystalline HfO₂ with an oxide layer of 75% Ta and 25% Lu", "family": "dipole layers between amorphous silica and largely crystalline hafnia", "design": {"dopant": "Lu", "codopant": "Ta", "share": 75}, "added_cations_1e14_per_cm2": {"Lu": 1.81, "Ta": 5.44}, "method": "Learned potentials made this structure. NEP89 quenched the two films, and PET-MAD relaxed them, and then, with every mass set to 25 u, melted the middle of the stack at 5000 K, held it at 3200 K for 4.5 ps, cooled it to 1400 K in 9 ps and then to 100 K, and relaxed it. r²SCAN at 500 eV (PAW, Γ point, dipole correction) then relaxed it for up to 12 steps, towards 0.12 eV/Å. Atoms tagged 0 stayed where the potentials put them, and those tagged 2 moved as one body. The undoped stacks' and crystalline oxides' values were calculated beforehand in the DFT code, with the same PAW files. A threshold shift is the vacuum step of a blank, which is the same stack with a layer of HfO₂, less this stack's.", "check_against_measurements": "This method missed its check: for six elements, differences between mean shifts were 0.32 V off, where 0.25 was allowed and predicting no change gives 0.44. That supports a large change's direction, and not its size. The other quantities are unchecked. No measured shift was compared for Lu.", "limits": "There is no silicon channel, gate metal or fixed charge, and the layer was put at the interface by hand. The potentials have no explicit long-range electrostatics. PET-MAD's energies favour large dipoles more than r²SCAN's do, so it probably exaggerates differences between layers. The slab's free faces can set its gap. The melt's height is fixed by an assumed volume for each oxide, which the added thickness mostly repeats.", "note": "This is one small glass. Its step scatters from glass to glass by 0.6 to 1.2 V, depending on the layer, so only the mean of many is a prediction. A state's shares are as the DFT code divides it among the atoms, and another division would give other shares.", "zero_of_the_shifts": "The blank only adds HfO₂ to HfO₂, which should shift nothing, yet its vacuum step lies 0.26 ± 0.05 V from that of the stack with no layer, for an unknown cause. So the zero of these shifts is unsure by about that much, and those from the blank were mostly more negative than the measured ones.", "threshold_shift_of_all_cells_V": {"mean": 0.035, "standard_error": 0.078, "cells": 127, "mean_from_the_stack_with_no_layer": 0.296}, "r2SCAN": {"vacuum_step_hafnia_less_silica_eV": -0.835, "slab_gap_eV": 3.508, "highest_filled_state_shares": {"O": 0.96, "Si": 0.0, "Hf": 0.04, "Ta": 0.0, "Lu": 0.0}, "lowest_empty_state_shares": {"O": 0.37, "Si": 0.0, "Hf": 0.25, "Ta": 0.37, "Lu": 0.0}, "threshold_shift_V": -0.141, "largest_force_left_eV_per_angstrom": 0.447, "dopants": {"Lu": {"effective_coordination_number": 6.0, "oxygen_bond_angstrom": 2.265, "share_of_its_oxygens_on_Si": 0.46, "share_of_its_oxygens_on_Hf": 0.46}, "Ta": {"effective_coordination_number": 4.87, "oxygen_bond_angstrom": 1.927, "share_of_its_oxygens_on_Si": 0.3, "share_of_its_oxygens_on_Hf": 0.63}}, "Si_O_Si_bridges": 39, "oxygens_on_one_Si": 18, "O_O_bonds": 0}, "structure_from_the_learned_potentials": {"cell_angstrom": [10.5, 10.5, 30.0], "elements": "O O O O O O Si O Si Si Si O O O O O Si Si Si O O O O O O Si Si Si O O O Si O O O O Si O O O O Si O O O O Si Si O O Si Si O O Si O O O O O Si Si Si Si O O O Si O O O Si O O Hf O O Hf O Hf O O O Hf O Hf O O O O Hf O Hf Hf Hf Hf O O O O O O Hf O O O Hf O Hf O O O O Hf O O Hf Hf O O O Hf O O Hf O Hf O O O Hf Hf O O O Hf Hf O O O O Hf O O O O Ta O O O Ta O O Ta Ta Ta Lu O Lu O O O Ta O O O O O O O", "tags": "10111001101101000101001001100010000101111001000010001111001111100101010121112212222122111221211121121122211112112222121221122112211122122111222111111111111111111111111111", "positions_angstrom": [[8.222, 2.524, 10.193], [5.072, 6.774, 6.636], [3.659, 7.753, 14.06], [8.371, 4.435, 11.953], [1.988, 8.31, 11.666], [7.881, 7.636, 6.298], [1.552, 8.604, 6.641], [5.797, 9.067, 10.754], [4.15, 5.383, 9.961], [4.148, 9.952, 6.474], [6.659, 10.408, 11.084], [1.354, 0.333, 12.337], [2.979, 3.093, 6.543], [4.675, 4.033, 10.594], [3.766, 5.393, 8.365], [9.77, 1.144, 8.73], [4.413, 2.364, 6.774], [5.651, 8.271, 16.516], [8.202, 1.289, 9.134], [5.089, 6.669, 10.14], [1.189, 4.68, 8.125], [5.832, 3.13, 6.466], [3.324, 2.054, 12.483], [2.469, 7.542, 7.505], [9.342, 5.638, 5.577], [1.733, 6.728, 11.503], [4.133, 0.765, 11.907], [9.357, 4.074, 6.024], [6.7, 7.83, 8.49], [0.802, 9.751, 7.504], [0.909, 6.608, 10.118], [0.252, 5.694, 8.986], [4.373, 0.968, 5.926], [9.897, 6.681, 7.985], [2.63, 5.498, 6.042], [7.499, 7.099, 10.995], [3.447, 0.871, 8.927], [5.684, 1.118, 11.549], [0.522, 9.854, 10.098], [7.836, 10.335, 12.131], [1.048, 6.132, 12.854], [7.42, 2.819, 6.746], [1.883, 1.278, 8.744], [2.824, 5.592, 15.246], [0.444, 3.66, 5.936], [4.423, 2.023, 8.363], [1.805, 4.212, 6.668], [0.62, 0.262, 8.744], [2.42, 7.97, 16.532], [3.784, 10.035, 8.066], [9.432, 7.019, 6.445], [6.34, 7.835, 6.912], [6.284, 8.406, 13.378], [9.754, 4.7, 9.793], [6.281, 7.706, 10.041], [3.018, 5.737, 11.213], [8.34, 2.939, 5.338], [7.462, 1.465, 7.679], [0.991, 10.279, 18.121], [3.524, 0.401, 10.464], [3.377, 7.102, 15.543], [9.231, 3.616, 10.836], [4.832, 8.902, 13.89], [3.541, 6.37, 7.091], [8.438, 3.956, 7.422], [7.41, 0.042, 9.669], [2.795, 9.296, 5.768], [6.202, 3.83, 15.729], [5.598, 9.187, 6.348], [10.078, 8.896, 12.505], [0.24, 7.899, 5.902], [0.812, 9.454, 11.642], [7.764, 3.058, 22.644], [0.052, 1.886, 14.23], [2.676, 6.555, 20.451], [8.273, 10.366, 14.852], [7.763, 10.06, 22.644], [3.925, 1.305, 23.141], [3.974, 2.144, 19.011], [1.26, 6.554, 24.236], [7.808, 1.307, 24.601], [10.292, 6.556, 22.842], [10.291, 3.056, 22.844], [8.076, 3.232, 20.49], [2.555, 4.804, 24.612], [1.26, 3.054, 24.237], [1.191, 7.778, 19.593], [3.079, 1.542, 16.411], [8.94, 1.196, 20.907], [7.807, 4.806, 24.599], [6.514, 3.053, 24.231], [3.778, 8.23, 20.996], [9.177, 4.805, 23.128], [9.867, 1.221, 18.889], [3.18, 3.556, 16.005], [7.871, 9.797, 20.569], [0.114, 1.304, 24.657], [9.844, 3.209, 19.464], [9.223, 8.346, 20.995], [5.368, 1.303, 24.662], [0.36, 6.463, 15.865], [5.835, 5.457, 12.915], [1.26, 10.053, 24.237], [0.113, 4.805, 24.658], [2.514, 6.558, 22.655], [5.989, 0.272, 19.955], [0.642, 4.144, 18.201], [6.195, 3.603, 19.78], [5.992, 1.745, 18.408], [10.29, 10.054, 22.845], [1.041, 5.321, 19.824], [6.607, 0.345, 17.152], [5.038, 10.054, 22.849], [6.514, 6.553, 24.23], [2.555, 1.308, 24.613], [5.367, 8.303, 24.662], [8.312, 9.018, 13.446], [9.178, 1.305, 23.129], [9.397, 4.274, 17.093], [2.512, 3.059, 22.654], [7.765, 6.558, 22.644], [4.362, 4.335, 19.231], [3.618, 4.744, 20.99], [2.555, 8.306, 24.61], [3.927, 8.304, 23.139], [4.012, 6.296, 19.043], [9.929, 6.634, 20.176], [5.367, 4.804, 24.662], [7.806, 8.306, 24.598], [8.896, 5.018, 20.944], [0.771, 8.249, 17.615], [9.314, 2.903, 15.619], [0.113, 8.303, 24.659], [5.038, 3.054, 22.849], [2.798, 4.242, 17.839], [6.514, 10.053, 24.231], [9.178, 8.304, 23.128], [8.754, 9.952, 18.742], [7.876, 2.033, 18.795], [6.536, 8.338, 20.502], [5.039, 6.553, 22.847], [3.925, 4.804, 23.14], [2.512, 10.06, 22.654], [5.303, 8.571, 18.046], [5.068, 9.366, 15.457], [3.477, 10.111, 19.043], [8.294, 10.054, 16.682], [8.423, 6.922, 13.89], [9.447, 1.214, 16.879], [2.084, 3.719, 13.702], [4.97, 9.078, 19.776], [1.246, 2.201, 18.641], [5.34, 3.383, 17.123], [2.62, 0.985, 18.134], [7.494, 5.993, 12.536], [0.851, 5.246, 14.559], [8.666, 6.367, 16.254], [7.276, 8.204, 16.453], [4.122, 4.154, 12.645], [4.85, 6.897, 16.203], [7.358, 2.737, 15.386], [9.733, 8.768, 16.46], [1.186, 2.141, 12.848], [6.941, 5.228, 15.867], [4.166, 10.096, 13.02], [9.622, 6.803, 18.27], [0.049, 2.905, 11.552], [1.099, 3.713, 16.045], [4.862, 3.69, 14.733], [9.66, 4.501, 14.363]]}, "structure_after_r2SCAN": {"cell_angstrom": [10.5, 10.5, 30.0], "elements": "O O O O O O Si O Si Si Si O O O O O Si Si Si O O O O O O Si Si Si O O O Si O O O O Si O O O O Si O O O O Si Si O O Si Si O O Si O O O O O Si Si Si Si O O O Si O O O Si O O Hf O O Hf O Hf O O O Hf O Hf O O O O Hf O Hf Hf Hf Hf O O O O O O Hf O O O Hf O Hf O O O O Hf O O Hf Hf O O O Hf O O Hf O Hf O O O Hf Hf O O O Hf Hf O O O O Hf O O O O Ta O O O Ta O O Ta Ta Ta Lu O Lu O O O Ta O O O O O O O", "tags": "10111001101101000101001001100010000101111001000010001111001111100101010121112212222122111221211121121122211112112222121221122112211122122111222111111111111111111111111111", "positions_angstrom": [[8.202, 2.547, 10.171], [5.072, 6.774, 6.636], [3.802, 7.696, 13.997], [8.416, 4.465, 11.97], [2.035, 8.304, 11.633], [7.881, 7.636, 6.298], [1.552, 8.604, 6.641], [5.837, 9.05, 10.715], [4.175, 5.367, 9.953], [4.148, 9.952, 6.474], [6.726, 10.353, 11.108], [1.435, 0.319, 12.272], [2.979, 3.093, 6.543], [4.694, 3.999, 10.557], [3.766, 5.393, 8.365], [9.77, 1.144, 8.73], [4.413, 2.364, 6.774], [6.118, 8.182, 16.214], [8.202, 1.289, 9.134], [5.134, 6.634, 10.13], [1.189, 4.68, 8.125], [5.832, 3.13, 6.466], [3.455, 1.962, 12.537], [2.469, 7.542, 7.505], [9.342, 5.638, 5.577], [1.79, 6.72, 11.492], [4.24, 0.706, 11.868], [9.357, 4.074, 6.024], [6.7, 7.83, 8.49], [0.802, 9.751, 7.504], [0.93, 6.584, 10.126], [0.252, 5.694, 8.986], [4.373, 0.968, 5.926], [9.897, 6.681, 7.985], [2.63, 5.498, 6.042], [7.564, 7.062, 10.915], [3.447, 0.871, 8.927], [5.754, 1.117, 11.432], [0.532, 9.829, 10.072], [7.712, 10.232, 12.326], [1.153, 6.167, 12.882], [7.42, 2.819, 6.746], [1.883, 1.278, 8.744], [3.165, 5.462, 15.148], [0.444, 3.66, 5.936], [4.423, 2.023, 8.363], [1.805, 4.212, 6.668], [0.62, 0.262, 8.744], [2.81, 7.779, 16.566], [3.784, 10.035, 8.066], [9.432, 7.019, 6.445], [6.34, 7.835, 6.912], [6.428, 8.097, 13.263], [9.765, 4.687, 9.782], [6.324, 7.674, 10.038], [3.066, 5.731, 11.188], [8.34, 2.939, 5.338], [7.462, 1.465, 7.679], [1.375, 10.092, 18.165], [3.537, 0.4, 10.456], [3.696, 6.984, 15.469], [9.228, 3.62, 10.836], [5.02, 8.769, 13.758], [3.541, 6.37, 7.091], [8.438, 3.956, 7.422], [7.602, -0.02, 9.762], [2.795, 9.296, 5.768], [6.494, 3.711, 15.729], [5.598, 9.187, 6.348], [10.109, 8.912, 12.461], [0.24, 7.899, 5.902], [0.862, 9.447, 11.61], [8.027, 2.932, 22.517], [0.336, 1.894, 14.229], [2.952, 6.467, 20.405], [8.803, 10.488, 14.784], [8.027, 9.933, 22.518], [4.188, 1.178, 23.015], [4.306, 1.934, 18.972], [1.523, 6.427, 24.11], [8.071, 1.18, 24.475], [10.555, 6.429, 22.716], [10.554, 2.929, 22.718], [8.397, 3.065, 20.394], [2.818, 4.678, 24.486], [1.524, 2.927, 24.11], [1.476, 7.618, 19.523], [3.379, 1.436, 16.373], [9.23, 1.019, 20.829], [8.07, 4.679, 24.473], [6.778, 2.926, 24.104], [3.968, 8.187, 20.865], [9.441, 4.678, 23.002], [10.281, 1.02, 18.902], [3.543, 3.455, 16.079], [8.08, 9.652, 20.445], [0.377, 1.177, 24.53], [10.2, 2.994, 19.419], [9.46, 8.209, 20.871], [5.631, 1.176, 24.536], [0.735, 6.418, 15.883], [5.921, 5.392, 12.943], [1.524, 9.926, 24.11], [0.376, 4.678, 24.532], [2.777, 6.431, 22.529], [6.278, -0.121, 19.712], [1.017, 3.944, 18.214], [6.51, 3.451, 19.755], [6.303, 1.441, 18.366], [10.553, 9.927, 22.719], [1.326, 5.203, 19.751], [6.964, 0.225, 16.969], [5.302, 9.927, 22.723], [6.777, 6.426, 24.104], [2.818, 1.181, 24.487], [5.63, 8.176, 24.535], [8.457, 8.964, 13.571], [9.441, 1.178, 23.003], [9.771, 4.161, 17.113], [2.776, 2.932, 22.527], [8.028, 6.431, 22.517], [4.826, 4.316, 19.147], [3.908, 4.655, 20.815], [2.818, 8.18, 24.484], [4.19, 8.177, 23.013], [4.617, 6.469, 19.137], [10.176, 6.516, 20.062], [5.63, 4.677, 24.535], [8.07, 8.179, 24.472], [9.182, 4.876, 20.8], [1.081, 8.083, 17.529], [9.606, 2.808, 15.647], [0.376, 8.176, 24.532], [5.302, 2.927, 22.723], [3.202, 4.258, 17.877], [6.778, 9.926, 24.105], [9.441, 8.177, 23.002], [9.073, 9.817, 18.638], [8.156, 1.839, 18.758], [6.777, 8.087, 20.517], [5.302, 6.426, 22.721], [4.188, 4.677, 23.014], [2.776, 9.933, 22.528], [6.216, 8.268, 17.803], [5.368, 9.3, 15.283], [4.074, 9.755, 18.514], [8.708, 10.019, 16.585], [8.656, 6.837, 13.82], [9.845, 1.152, 16.902], [2.182, 3.78, 13.428], [5.305, 8.466, 19.468], [1.644, 2.022, 18.544], [5.64, 3.284, 17.132], [3.046, 0.745, 18.066], [7.532, 6.051, 12.524], [1.148, 5.192, 14.541], [9.022, 6.197, 16.11], [7.722, 8.227, 15.828], [4.279, 4.073, 12.633], [5.223, 6.834, 15.984], [7.66, 2.64, 15.39], [10.134, 8.733, 16.358], [1.304, 2.144, 12.741], [7.216, 5.122, 15.882], [4.381, 9.983, 12.908], [9.842, 6.774, 18.174], [0.029, 2.854, 11.53], [1.502, 3.641, 16.002], [5.144, 3.548, 14.746], [9.907, 4.514, 14.494]]}, "run_times": ["melt and quench of 2 cells with the learned potential PET-MAD, 64 runs (170 atoms): 3,289 to 6,056 s each on 4 vCPUs (AMD EPYC, Intel Xeon).", "r²SCAN relaxation, 127 runs (170 atoms): 133 to 1,243 s each on 16 vCPUs (AMD EPYC, Intel Xeon).", "HSE06 single point, 4 runs (170 atoms): 658 to 1,104 s each on 16 vCPUs (AMD EPYC, Intel Xeon)."]}